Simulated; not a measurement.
{"formula": "K2Ag2TeO6", "space_group": "C2/m", "property": "relaxed structure and formation energy", "method": {"name": "r²SCAN", "program": "dft", "known_error": "On oxides and halides in our tests, it missed measured formation enthalpies by 0.07 eV per atom and volumes by 1% on average. Its competing phases and elements may have used any of our builds. Put on one zero, their energies agreed within 0.13 meV per atom in nine of ten, but about one magnetic run in fifty ended in another state."}, "notes": ["A learned potential took the relaxation's first steps, and DFT finished it. No distortion of lower symmetry was looked for, except any that an order of spins or orbitals brings, so the crystal may be unstable against one.", "The values with spin–orbit coupling rest on a further run, with no atom moved and the spins started along c. All the others leave it out.", "The hull is built from a list of measured and predicted phases of these elements, in the same method. Most of those were relaxed by a learned potential and then loosely by DFT, which in a few left the potential's cell as it was.", "In our tests the cohesive energies of 22 transition metals missed by 0.4 eV per atom on average, and a compound carries its elements' errors in proportion.", "A label such as O1 counts that element's sites, in the structure's order.", "The formation energy is relative to bcc K, fcc Ag, trigonal Te and O₂ molecules.", "Our list of phases has no other structure of this formula, so none was compared.", "Its gap is called direct or indirect in the zone of the magnetic cell, which is twice as large as the crystal's primitive cell and folds its bands.", "r²SCAN can choose the wrong magnetic order, or give one to a crystal that really has none."], "caution": "Some of these results are doubtful; see the notes after them.", "structure": {"cell": {"a": 6.108, "b": 9.359, "c": 6.654, "beta": 113.81}, "sites": [["K", "4g", 0, 0.1846, 0], ["Ag", "4h", 0, 0.3327, 0.5], ["Te", "2c", 0, 0, 0.5], ["O", "4i", 0.223, 0, 0.3482], ["O", "8j", 0.1865, 0.148, 0.6951]], "relaxed_in": "r²SCAN", "before_relaxation": {"source": "a calculated one, made by putting other elements into a structure from the Materials Project or the Crystallography Open Database and relaxing it with the learned potential PET-OMat", "space_group": "C2/m", "cell": {"a": 6.279, "b": 9.45, "c": 6.778, "beta": 114.17}, "sites": [["K", "4g", 0, 0.1866, 0], ["Ag", "4h", 0, 0.3332, 0.5], ["Te", "2c", 0, 0, 0.5], ["O", "4i", 0.2248, 0, 0.3523], ["O", "8j", 0.1811, 0.1485, 0.6968]]}}, "values": {"formation_energy_eV_per_atom": -1.029, "energy_above_hull_meV_per_atom": 19, "cohesive_energy_eV_per_atom": 3.46, "band_gap_eV": 0.72, "gap_is_direct": false, "least_direct_gap_eV": 0.81, "density_g_per_cm3": 4.94, "volume_Å3_per_atom": 15.82, "magnetic_order": "antiferromagnetic", "kind_of_order_is_decided_in_this_method": true, "net_moment_μB_per_formula_unit": 0.0, "formation_energy_with_spin_orbit_eV_per_atom": -1.023, "band_gap_with_spin_orbit_eV": 0.71, "dimensions_of_bonding": 3, "is_polar": false, "nearest_neighbours_Å": {"Te–O": 1.93, "Ag–O": 2.19, "K–O": 2.67}, "neighbours": {"K": "6 O (2 at 2.67, 2 at 2.72 and 2 at 2.77 Å)", "Ag": "6 O (2 at 2.19, 2 at 2.23 and 2 at 2.72 Å)", "Te": "6 O (4 at 1.93 and 2 at 2.00 Å) [TeO₆ octahedron]", "O1": "1 Te at 2.00 Å, 2 Ag at 2.23 Å and 2 K at 2.77 Å", "O2": "1 Te at 1.93 Å, 2 Ag at 2.19 and 2.72 Å and 2 K at 2.67 and 2.72 Å"}, "shortest_distances_of_other_pairs_Å": {"Ag–Ag": 3.13, "K–K": 3.29, "K–Ag": 3.5}, "lowest_mixture_of_other_formulas": [{"formula": "K2TeO4", "space_group": "C2/c", "share_of_atoms": 0.636, "formation_energy_eV_per_atom": -1.558, "structure_is_from": "our own calculations"}, {"formula": "AgO", "space_group": "P2_1/c", "share_of_atoms": 0.364, "formation_energy_eV_per_atom": -0.156, "structure_is_from": "the Materials Project"}], "energy_above_that_mixture_meV_per_atom": 19}, "notes_on_the_results": {"notes": ["Through its 6 O, Ag shares edges with 3 Ag and 3 Te. Through its 6 O, Te shares edges with 6 Ag. That count leaves out K.", "Without a U, the gap in r²SCAN of a compound with moments on an open d shell can be several times too narrow."]}, "run_times": {"relaxation_and_ground_state": ["The learned potential PET-MAD, first guess at the structure, which DFT may not use (11 atoms): 13 s on 4 vCPUs (Intel Xeon).", "r²SCAN single point, 21 runs: from 7 s (11 atoms, 63 k-points, spin-polarised) to 1.8 min (22 atoms, 72 k-points, spin-polarised, light settings) on 4 vCPUs, summing to 12 min.", "r²SCAN relaxation, 2 runs (11 atoms, spin-polarised): 28 s (96 k-points, 5 steps) and 28 s (216 k-points, 2 steps) on 4 vCPUs (Intel Xeon 6975P-C).", "r²SCAN relaxation (22 atoms, 64 k-points, spin-polarised, 5 steps): 4 s on one H100 GPU.", "r²SCAN single point with band energies, 2 runs (22 atoms, 120 k-points, spin-polarised): 4 s (bands at 105 k-points) and 5 s (bands at 226 k-points) on one H100 GPU.", "r²SCAN single point with band energies, 2 runs (22 atoms, spin-polarised): 44 s (40 k-points, bands at 17 k-points) and 1.9 min (120 k-points, bands at 15 k-points) on 4 vCPUs (Intel Xeon).", "r²SCAN+SOC single point with band energies (22 atoms, 40 k-points, bands at 17 k-points): 3.4 min on 4 vCPUs (Intel Xeon 6975P-C).", "Together these used 75 vCPU-minutes and 14 s of an H100."]}}